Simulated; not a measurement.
{"formula": "BaTi3(BO3)4", "space_group": "C2", "property": "band gap", "method": {"name": "HSE06, without phonons or spin–orbit coupling", "program": "dft", "known_error": "In our tests on seven magnetic oxides of Ti or V, HSE06's gap was 0.9 to 2.2 eV wider than the measured one."}, "notes": ["Whether the gap is direct is judged in the zone of the magnetic cell, which is twice as large as the crystal's primitive cell and folds its bands.", "HSE06 can hold up moments and open a false gap in a compound that is really a metal, as many with one d electron or a mixed valence are.", "The remaining notes are on the crystal's structure and ground state.", "r²SCAN+U can choose the wrong magnetic order, or give one to a crystal that really has none.", "A U can give moments to a compound with one d electron that really has none, as it does the metal SrVO₃, and VO₂, whose ions really pair.", "With a U, an order of the d orbitals can distort a crystal far more than it really does."], "caution": "The crystal's structure or ground state is in some doubt; see the notes after the results.", "structure": {"cell": {"a": 7.783, "b": 9.63, "c": 6.251, "beta": 112.01}, "sites": [["Ba", "2a", 0, 0, 0], ["Ti", "2a", 0, 0.4415, 0], ["Ti", "4c", 0.2253, 0.7708, 0.5589], ["B", "2b", 0, 0.0514, 0.5], ["B", "2b", 0, 0.4935, 0.5], ["B", "4c", 0.2194, 0.7168, 0.0628], ["O", "2b", 0, 0.6349, 0.5], ["O", "2b", 0, 0.9065, 0.5], ["O", "4c", 0.0603, 0.4209, 0.346], ["O", "4c", 0.104, 0.1196, 0.4014], ["O", "4c", 0.1806, 0.5758, 0.0287], ["O", "4c", 0.1835, 0.7886, 0.224], ["O", "4c", 0.1988, 0.2825, 0.0749]], "relaxed_in": "r²SCAN+U (U = 1.4 eV on Ti)", "starting_structure": "a calculated one from the Alexandria database"}, "values": {"band_gap_eV": 1.54, "gap_type": "direct", "least_direct_gap_eV": 1.54, "sizes_of_the_largest_moments_within_atomic_spheres_μB": {"Ti": 0.68}}, "ground_state": {"method": "r²SCAN+U", "program": "dft", "energy_above_hull_meV_per_atom": 38, "band_gap_eV": 0.74, "magnetic_order": "antiferromagnetic", "kind_of_order_is_decided_in_this_method": false}, "notes_on_the_results": {"notes": ["The remaining notes are on the crystal's structure and ground state.", "The crystal's relaxation began in space group R32 with 20 atoms in the primitive cell, and didn't keep that symmetry.", "Against the structure on which the magnetic orders were first compared, the lowest one's relaxation strains the crystal by up to 1.3% and shifts atoms by up to 0.09 Å."]}, "run_times": {"this_property": ["HSE06 single point with band energies (40 atoms, 18 k-points, bands at 5 k-points, spin-polarised): 2.6 min on 16 vCPUs (AMD EPYC)."]}}